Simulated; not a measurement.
{"title": "Diffusion of Zn through NbAl₃, by Al vacancies", "series": ["Guests in NbAl₃, on the Al site", "Zn in intermetallic compounds, on a host atom's site"], "method": "Plane-wave PAW DFT in our DFT code, in a neutral periodic cell of the ideal crystal, of fixed size, at 0 K, with no zero-point energy or spin–orbit coupling. The learned potential PET-OMat-S 1.0 proposed starting structures, and gives none of the values. r²SCAN relaxed them with quicker settings: a 2×2×2 k-mesh, a smearing of 0.2 eV, coarser grids, larger cores for a host's late metals, and plane waves that fade out around 390 eV. r²SCAN's energies are single points at those structures, on a 6×6×5 mesh (interpolated from a coarser one) with that cutoff at 390 eV and a search for lower electronic and magnetic states, and are extrapolated from a smearing of 0.1 eV to none. PBEsol, RPBE and optB86b-vdW gave single points on the coarse mesh, with spin only where r²SCAN has moments and with those structures stretched to each one's own lattice, and take r²SCAN's correction for the mesh.", "search": "The potential found 18 forms and tried 64 paths between them. r²SCAN then made 16 relaxations, screened the saddles that could matter by single points, and made 14 climbing-image elastic bands, from bent starts. No saddle's vibrations were calculated. The search allows one vacancy, within 5.2 Å of the guest, and at most one host atom on a wrong site, so it leaves out clusters of vacancies. This is diffusion through the perfect lattice, while in a real film grain boundaries are often much faster.", "definitions": "The migration barrier is the highest saddle of the lowest path found on which the guest can travel without end, over the defect's lowest form. The pair has to travel as a whole, so the vacancy must also get round the guest, or leave it and come back. A binding energy is positive where the two attract. The activation energies are the highest saddle over the lone guest on its site, with and without the cost of making the vacancy, and hold at low temperature while few guests are paired. But where a vacancy costs less than the binding energy, most guests on these sites are paired in equilibrium, so the one with equilibrium vacancies counts from the pair, and equals the migration barrier. Clusters aren't allowed for. A guest that prefers another sort of site has to pay that difference too. A removed host atom goes to a reservoir at either of two limits. Each is where the host meets that pure element (body-centred cubic Nb; face-centred cubic Al) or, if that comes first, where the other element's vacancies cost nothing. Each method has its own limits, which are named as in r²SCAN. These are outer bounds, which ignore antisites, the host's other compounds and any that the guest would form. A relaxation volume is by how much the defect would swell the crystal at a fixed shape (which the bulk modulus also assumes), and directions are on the conventional cell's three axes.", "known_errors": "Against measurements, the main method's activation energies with equilibrium vacancies, taken at a pure element's chemical potential or midway between the two and not at these records' narrower limits, were 51% off on average (2.25 eV, and at worst 101% too high, for Mo in MoSi₂) for 10 cases in TiC, ZrC, NbC, NiAl, MoSi₂, TiSi₂, CoSi₂ and TiN, and 9 were too high. That misses our mark for the values. The other functionals erred alike. The cell's size and the search's limits explain a part. The rest, which wasn't tested, is probably that real samples are off stoichiometry, and diffuse by clusters of defects or along boundaries. So diffusion in a real film may be many decades faster. The barrier wasn't checked apart from the other terms. In tests, a final mesh 1.6 times as dense moved 9 barriers by 0.01 eV on average (0.4% of their size, and 0.03 eV at most), and 21 vacancies' formation energies by 0.03 eV on average (1.4% of their size, and 0.13 eV at most). Cells of twice the size moved 14 barriers by 0.09 eV on average (3.0% of their size, and 0.39 eV at most), and 12 vacancies' formation energies by 0.07 eV on average (2.3% of their size, and 0.29 eV at most). VASP in our DFT code's place moved 7 barriers by 0.01 eV on average (0.3% of their size, and 0.02 eV at most), and 4 vacancies' formation energies by 0.01 eV on average (0.3% of their size, and 0.02 eV at most). The search can miss a lower path or form. Of 53 routes that a test searched again, twice as hard and with other potentials, 4 ended with a saddle or a resting form over 0.1 eV lower, and 2 with one that much higher, by up to 23% of the barrier. Binding energies are less sure in proportion. The denser mesh moved 7 of them by 0.03 eV on average (9% of their size, and 0.06 eV at most), and the larger cells moved 10 by 0.04 eV (10%, and 0.14 eV at most).", "host": {"name": "NbAl₃", "structure": "TiAl₃ type", "space_group": "I4/mmm (139)", "r²SCAN lattice constants, Å": [3.835, 3.835, 8.579], "r²SCAN bulk modulus, GPa": 136, "supercell": "108 sites, at least 11.5 Å from their images", "formation energy, eV per atom": {"r²SCAN": -0.48, "PBEsol": -0.42, "RPBE": -0.42, "optB86b-vdW": -0.42}, "r²SCAN mean Bader charges, e": {"Nb": -0.58, "Al": 0.19}, "r²SCAN chemical potentials, in eV from the pure elements'": {"Nb-rich": {"Nb": 0.0, "Al": -0.64}, "Al-rich": {"Nb": -1.93, "Al": 0.0}}}, "values": {"migration barrier, eV": {"r²SCAN": 1.22, "PBEsol": 1.08, "RPBE": 1.03, "optB86b-vdW": 1.03}, "vacancy's formation energy, eV": {"against pure Al": {"r²SCAN": 2.42, "PBEsol": 2.29, "RPBE": 2.06, "optB86b-vdW": 2.18}, "Nb-rich": {"r²SCAN": 1.78, "PBEsol": 1.73, "RPBE": 1.5, "optB86b-vdW": 1.62}, "Al-rich": {"r²SCAN": 2.42, "PBEsol": 2.29, "RPBE": 2.06, "optB86b-vdW": 2.18}}, "activation energy with equilibrium vacancies, eV": {"Nb-rich": {"r²SCAN": 3.08, "PBEsol": 2.88, "RPBE": 2.6, "optB86b-vdW": 2.72}, "Al-rich": {"r²SCAN": 3.72, "PBEsol": 3.44, "RPBE": 3.16, "optB86b-vdW": 3.28}}, "binding energy of the lowest pair, eV": {"r²SCAN": -0.07, "PBEsol": -0.07, "RPBE": -0.07, "optB86b-vdW": -0.07}, "activation energy at a fixed concentration of vacancies, eV": {"r²SCAN": 1.29, "PBEsol": 1.15, "RPBE": 1.1, "optB86b-vdW": 1.1}, "the path's highest hop that moves the guest": {"in which": "the guest moves 2.56 Å", "its top over the lowest pair, eV": {"r²SCAN": 1.22, "PBEsol": 1.08, "RPBE": 1.03, "optB86b-vdW": 1.03}}, "directions": "That barrier is for travel within the (0 0 1) plane or any equivalent. A vacancy that goes further than 5.2 Å from the guest wasn't tried, and might open more directions at that barrier.", "migration barrier in all three dimensions (an upper bound), eV": {"r²SCAN": 1.37, "PBEsol": 1.25, "RPBE": 1.22, "optB86b-vdW": 1.18}, "agreement": "r²SCAN, PBEsol, RPBE and optB86b-vdW put the migration barrier from 1.03 to 1.22 eV, a spread of 16% of r²SCAN's value."}, "rates": {"about": "Each is log₁₀ of a rate in s⁻¹, as ν exp(−E/kT) with that functional's energy. ν is 2.7 THz, the frequency in a sine-shaped well of the limiting hop's r²SCAN height, length and mass. That leaves out the entropy and the number of equivalent hops, which can add two or more decades, and an error of 0.1 eV is 0.75 decades at 400 °C.", "one pair's passages over the highest saddle": {"100 °C": {"r²SCAN": -4.1, "PBEsol": -2.1, "RPBE": -1.5, "optB86b-vdW": -1.5}, "400 °C": {"r²SCAN": 3.3, "PBEsol": 4.3, "RPBE": 4.7, "optB86b-vdW": 4.7}, "800 °C": {"r²SCAN": 6.7, "PBEsol": 7.4, "RPBE": 7.6, "optB86b-vdW": 7.6}}}, "the lowest form, in r²SCAN": {"form": "The guest is on a site of Al, 0.03 Å from its centre. Empty site: Al (5.0 Å from the guest).", "guest's nearest atoms' distances, Å": {"Nb": [2.72, 2.73, 2.73, 2.73], "Al": [2.84, 2.84, 2.88, 2.88, 2.88, 2.88, 2.89, 2.89]}, "guest's Bader charge, e": -0.46, "guest's Bader volume, Å³": 15.6, "guest's moment, μB": 0.0, "relaxation volume, Å³": -2.2, "atoms around the guest (x y z from it, Å)": "Nb 1.93 -1.92 0.01; Nb -1.93 -1.93 0.03; Nb 1.93 1.93 0.03; Nb -1.93 1.93 0.04; Al 0.00 1.91 -2.10; Al -1.91 0.00 -2.10; Al 0.00 -1.91 2.15; Al 1.91 0.01 2.15; Al 0.02 -1.91 -2.16; Al 1.91 -0.02 -2.16; Al -1.91 0.01 2.16; Al 0.00 1.92 2.16"}, "the highest saddle, in r²SCAN": {"on a hop in which": "the guest moves 2.56 Å", "guest's nearest atoms' distances, Å": {"Al": [2.56, 2.57, 2.89, 2.89, 2.91, 2.91], "Nb": [2.65, 2.65]}, "guest's Bader charge, e": -0.44, "guest's Bader volume, Å³": 17.8, "guest's moment, μB": 0.0, "relaxation volume, Å³": -0.3, "atoms around the guest (x y z from it, Å)": "Al -0.93 0.93 2.20; Al 0.94 -0.94 -2.20; Nb -0.99 0.99 -2.26; Nb 1.00 -1.00 2.25; Al -2.76 0.86 0.00; Al -0.86 2.76 0.00; Al 0.87 -2.77 -0.01; Al 2.77 -0.87 -0.01"}, "path": {"about": "Energies here are r²SCAN's with the quicker settings, over form A, which is the lowest with the final ones. These hops can be repeated without end, and each round advances the guest by 1.92 Å along [1 0 0] on average.", "forms": {"A": {"energy, eV": 0.0, "form": "The guest is on a site of Al, 0.03 Å from its centre. Empty site: Al (5.0 Å from the guest)."}, "B": {"energy, eV": 0.55, "form": "The guest is on a site of Al, 0.03 Å from its centre. Empty site: Al (3.8 Å from the guest)."}, "C": {"energy, eV": 0.57, "form": "The guest is on a site of Al, 0.08 Å from its centre. Empty site: Al (2.6 Å from the guest)."}}, "hops": [{"from": "B", "to": "C", "in which": "an atom of Al moves 2.45 Å", "top, eV": 1.17}, {"from": "C", "to": "C", "in which": "the guest moves 2.56 Å", "top, eV": 1.21}, {"from": "C", "to": "B", "in which": "an atom of Al moves 2.45 Å", "top, eV": 1.17}]}, "run_times": ["r²SCAN relaxation of the perfect supercell, in our DFT code (108 atoms): 38 s on 16 vCPUs (AMD EPYC).", "r²SCAN single points at the full cutoff, on the fine mesh with a search for lower electronic states, and on the coarse mesh, in our DFT code, 12 runs (107 to 108 atoms): 23 to 30 s each on one H100.", "single points in PBEsol, RPBE, optB86b-vdW, in our DFT code, 4 runs (107 to 108 atoms): 9 to 33 s each on one H100.", "relaxations of a reference crystal or molecule in each functional, in our DFT code, 8 runs (1 to 4 atoms): 5 to 50 s each on 8 vCPUs (AMD EPYC, Intel Xeon).", "a search for forms and paths with the learned potential PET-OMat-S 1.0, which only proposes structures (107 atoms): 511 s on 8 vCPUs (AMD EPYC).", "a stretch of the search for the lowest path, which is many r²SCAN relaxations and elastic bands, in our DFT code (107 atoms): 145 s on one H100.", "a search for single sites' forms with the learned potential PET-OMat-S 1.0, which only proposes structures, 2 runs (107 to 108 atoms): 121 to 276 s each on 4 vCPUs (AMD EPYC).", "r²SCAN relaxations of one site, in our DFT code, 2 runs (107 to 108 atoms): 94 to 128 s each on 8 vCPUs (AMD EPYC, AMD EPYC 9755)."]}